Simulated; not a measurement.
{"step": "Si–Si + NH₃ → Si–NH₂ + H–Si", "site": "a vacancy of O", "place": "0.1 Å into the amorphous SiO₂ from interface 1, Si(001) under SiO₂", "stack": "SiO₂ on Si(001) (model 3)", "series": ["the reactions of one O vacancy (at O203, a vacancy of O) in a stack of SiO₂ on Si(001) (model 3), by the reagent", "the step Si–Si + NH₃ → Si–NH₂ + H–Si, at the O vacancy of amorphous SiO₂ in a stack of SiO₂ on Si(001) (model 3), by its depth at interface 1, Si(001) under SiO₂", "Si–Si + NH₃ → Si–NH₂ + H–Si, at the vacancy that O203 leaves in a stack of SiO₂ on Si(001) (model 3), and in stacks of the same bonding, by the channel's share of Ge"], "model": "The clean cell has 208 atoms and is 10.9 × 10.9 Å in the plane. It repeats 18 Å of Si and 12 Å of amorphous SiO₂, with no vacuum. In the plane the Si has r²SCAN's lattice constant (a = 5.444 Å). The film is one small, fully bonded network of about 2.2 g/cm³, which stands in for the glass. The channel's atoms with one, two and three bonds to O number 2, 5 and 2 at interface 1, and 2, 5 and 0 at interface 2. The cell is one of 48 networks that were annealed by switching bonds under a model of springs, with six H atoms on chosen sorts of site. The learned potential PET-MAD relaxed the lowest, and r²SCAN chose among eight for a low energy, a clean gap, a small field in the channel and a usual density. The cell was aged until 47 anneals and pushes with PET-MAD proposed nothing that r²SCAN put 0.01 eV lower. r²SCAN then relaxed its atoms and its period. A real interface has many local structures, and this is only one. The disorder of so small a cell leaves a built-in field of about 0.5 V/nm in the film, in HSE06, which shifts its levels with depth.", "method": "Plane-wave PAW DFT in our DFT code, with waves that fade out about a cutoff of 510 eV and end at 561, the one k-point (¼, ¼, ¼) and 0.01 eV of Gaussian smearing. A model of springs sketched routes for this step, with its possible partners and the sides from which they meet. PET-MAD and another learned potential followed those, and proposed 8 routes. The meta-GGA r²SCAN took a single point at each one's top, and relaxed the ends of each, with all atoms free in a fixed lattice. It ran a climbing-image nudged elastic band of five inner images on 3 of them, and the one with about the lowest top is given, with a preference for the named bonds and for low ends. That path dipped under an end, so it was run again from the dip. The screened hybrid HSE06 then relaxed that route's ends and band again. The values in the double range-separated hybrid HISS are single points on HSE06's structures. The values in r²SCAN+rVV10 and the GGA RPBE are single points on r²SCAN's structures. The periodic images of each stage's fitted dipole are removed by this study's own model of layered dielectrics. Every functional's start, top and end were solved with a search for lower electronic states. This is one step at one site of one model, and another mechanism can be lower. The energies have no vibrations, tunnelling or temperature.", "known_errors": "Against 10 measured activation energies of H₂'s reaction with dangling bonds and of the H's loss, with zero-point terms, HSE06 was 0.35 eV off on average (16% of their size). That missed our marks, but beat predicting no change between like cases. The others' mean misses were: HISS 0.36 eV (17%), r²SCAN 0.39 eV (18%). At the Si and Ge of a channel, its barriers counted from H₂ in the gas were on average 0.33 eV too low (21%), and its energies to free an H atom 0.48 eV too high (18%). Some of the measured barriers count from H₂ dissolved in the oxide, which could move that first error by 0.1 eV (6%) either way. Those are all in Si, SiGe, SiC or SiO₂, and no other material's, passivant's or step's energy was checked. In 162 cases drawn at random, a wider search from another seed found a top over 0.1 eV lower in r²SCAN for 11, by up to 1.05 eV (65% of its barrier). In 124 cases, VASP's r²SCAN barrier on the same structures differed by 0.01 eV on average (0.9%). A site alone was relaxed once from the clean stack's structure, with no search for lower forms. ", "notes": ["In HSE06 and r²SCAN the step between the relaxed ends differs from its name, as Si126–N209 also breaks and Si98–N209 also forms.", "In HSE06 an atom over 5 Å away moves by over 0.4 Å between the ends, so the energies may include a change in the stack itself."], "conventions": "The reaction energy is the end's less the start's. Each is this route's own local minimum, with the reactants or the products side by side, and their lowest form can lie well under it. Atoms keep their numbers in the clean stack, but for added ones and the site's own H, which follow those, and z runs across the layers. Each near atom is given in one periodic image, so a bond may cross the cell's edge. An IAO charge is an atom's charge in our DFT code's intrinsic atomic orbitals.", "bonds_in_HSE06": {"broken": ["Si98–Si123", "Si126–N209", "N209–H212"], "formed": ["Si98–N209", "Si98–H212", "Si123–N209"]}, "barrier_eV": {"HSE06": 1.68, "HISS": 1.69, "r²SCAN": 1.65, "r²SCAN+rVV10": 1.64, "RPBE": 1.9}, "reverse_barrier_eV": {"HSE06": 2.02, "HISS": 2.16, "r²SCAN": 2.01, "r²SCAN+rVV10": 1.99, "RPBE": 1.93}, "reaction_energy_eV": {"HSE06": -0.34, "HISS": -0.47, "r²SCAN": -0.36, "r²SCAN+rVV10": -0.35, "RPBE": -0.03}, "eV over the neutral site alone and NH₃ in the gas": {"start": {"HSE06": 0.49, "HISS": 0.47, "r²SCAN": 0.32, "r²SCAN+rVV10": 0.08, "RPBE": 0.97}, "top": {"HSE06": 2.17, "HISS": 2.16, "r²SCAN": 1.97, "r²SCAN+rVV10": 1.71, "RPBE": 2.87}, "end": {"HSE06": 0.15, "HISS": 0.0, "r²SCAN": -0.05, "r²SCAN+rVV10": -0.28, "RPBE": 0.94}}, "agreement_of_the_functionals": {"spread_of_the_barrier": "0.26 eV, or 15% of HSE06's barrier", "all_give_the_reaction_energy_one_sign": true}, "paths": {"HSE06": {"distance_along_it_angstrom": [0.0, 3.05, 5.39, 7.15, 9.95, 11.97, 14.56], "uncorrected_energy_eV": [0.0, 0.15, 0.36, 0.44, 1.7, 0.09, -0.35], "lengths_angstrom": {"Si98–Si123": [2.46, 2.47, 2.44, 2.46, 3.64, 3.67, 3.2], "Si98–N209": [4.35, 3.79, 2.37, 2.83, 2.85, 2.81, 1.88], "Si98–H212": [4.78, 3.55, 2.73, 2.9, 2.13, 1.47, 1.63], "Si123–N209": [4.82, 3.96, 2.86, 2.12, 1.85, 1.69, 1.82], "Si126–N209": [1.92, 2.01, 3.5, 3.71, 4.3, 4.56, 4.91], "N209–H212": [1.01, 1.01, 1.01, 1.01, 1.05, 2.32, 2.33]}}, "r²SCAN": {"distance_along_it_angstrom": [0.0, 2.55, 4.47, 6.67, 9.12, 11.07, 13.6], "uncorrected_energy_eV": [0.0, 0.11, 0.26, 0.44, 1.67, 0.03, -0.37], "lengths_angstrom": {"Si98–Si123": [2.46, 2.47, 2.45, 2.49, 3.63, 3.75, 3.2], "Si98–N209": [4.12, 3.7, 2.32, 2.83, 2.85, 2.99, 1.89], "Si98–H212": [4.42, 3.43, 2.7, 2.85, 2.16, 1.47, 1.62], "Si123–N209": [4.54, 3.84, 2.92, 2.1, 1.85, 1.7, 1.82], "Si126–N209": [1.95, 2.04, 3.47, 3.7, 4.26, 4.45, 4.86], "N209–H212": [1.02, 1.01, 1.01, 1.02, 1.05, 2.33, 2.32]}}}, "hydrogen's_vibrations_in_r²SCAN": {"moving_atoms_with_all_others_held": ["H212"], "harmonic_modes_per_cm": {"start": [1028, 1192, 3405], "top": [742, 1203, 2760], "end": [666, 1056, 1513]}, "note": "The top's unstable mode needs atoms that are held here, so it isn't among these, and the top's zero-point term keeps a mode too many.", "zero_point_energy_to_add_eV": {"barrier": {"H": -0.057, "D": -0.04}, "reverse_barrier": {"H": 0.091, "D": 0.064}, "reaction_energy": {"H": -0.148, "D": -0.105}}}, "rates": {"about": "Estimates as (kT/h) exp(−barrier/kT), with any zero-point term above, and with no entropy or tunnelling. They are for atoms that already lie as at that end, so the supply of a reactant isn't in them. A barrier under 0.15 eV has none, nor has a path with no top between its ends, or an end that is held or that lies over a dip. The isotope ratio is from the harmonic partition functions of the modes above. An error of 0.1 eV is a factor of 18 at 125 °C, and of 6 at 400 °C.", "forward at 125 °C": {"log10_per_second": {"HSE06": -7.6, "HISS": -7.8, "r²SCAN": -7.2, "r²SCAN+rVV10": -7.1, "RPBE": -10.4}, "spread_in_decades": 3.3, "rate_over_that_with_D_for_every_moving_H": 1.6}, "forward at 400 °C": {"log10_per_second": {"HSE06": 1.0, "HISS": 0.9, "r²SCAN": 1.2, "r²SCAN+rVV10": 1.3, "RPBE": -0.7}, "spread_in_decades": 2.0, "rate_over_that_with_D_for_every_moving_H": 1.3}, "reverse at 125 °C": {"log10_per_second": {"HSE06": -13.8, "HISS": -15.6, "r²SCAN": -13.7, "r²SCAN+rVV10": -13.4, "RPBE": -12.7}, "spread_in_decades": 2.9, "rate_over_that_with_D_for_every_moving_H": 0.5}, "reverse at 400 °C": {"log10_per_second": {"HSE06": -2.7, "HISS": -3.7, "r²SCAN": -2.6, "r²SCAN+rVV10": -2.4, "RPBE": -2.0}, "spread_in_decades": 1.7, "rate_over_that_with_D_for_every_moving_H": 0.7}}, "electrons_in_HSE06": {"gap of Si, eV": 1.13, "start": {"iao_charges": {"N209": -0.72, "H210": 0.34, "H211": 0.35, "H212": 0.35, "Si123": 1.45, "Si98": 0.44}}, "top": {"iao_charges": {"N209": -0.72, "H210": 0.33, "H211": 0.32, "H212": 0.32, "Si123": 1.78, "Si98": 0.11}, "localised orbitals over the valence edge of Si": [{"eV": 0.65, "spin": "both", "filling": 1.0, "largest_shares": {"Si98": 0.32, "H212": 0.12, "Si95": 0.08, "Si90": 0.07}}]}, "end": {"iao_charges": {"N209": -0.83, "H210": 0.34, "H211": 0.35, "H212": -0.29, "Si123": 1.78, "Si98": 0.7}}}, "ends_in_HSE06": {"start": [{"atom": "N209", "bonds_angstrom": {"H210": 1.013, "H212": 1.014, "H211": 1.02, "Si126": 1.925}, "bond_angles_degrees": [105.9, 107.5, 108.6, 109.5, 109.6, 115.3]}, {"atom": "H210", "bonds_angstrom": {"N209": 1.013}}, {"atom": "H211", "bonds_angstrom": {"N209": 1.02}}, {"atom": "H212", "bonds_angstrom": {"N209": 1.014}}, {"atom": "Si123", "bonds_angstrom": {"O188": 1.613, "O171": 1.64, "O152": 1.649, "Si98": 2.462}, "bond_angles_degrees": [106.5, 107.8, 108.4, 108.9, 111.7, 113.4]}, {"atom": "Si98", "bonds_angstrom": {"O208": 1.699, "Si95": 2.268, "Si90": 2.324, "Si123": 2.462}, "bond_angles_degrees": [99.4, 100.0, 109.4, 113.0, 115.1, 120.4]}], "end": [{"atom": "N209", "bonds_angstrom": {"H210": 1.023, "H211": 1.024, "Si123": 1.817, "Si98": 1.88}, "bond_angles_degrees": [103.5, 105.3, 107.1, 108.8, 110.7, 120.1]}, {"atom": "H210", "bonds_angstrom": {"N209": 1.023}}, {"atom": "H211", "bonds_angstrom": {"N209": 1.024}}, {"atom": "H212", "bonds_angstrom": {"Si98": 1.628}}, {"atom": "Si123", "bonds_angstrom": {"O171": 1.599, "O188": 1.602, "O152": 1.61, "N209": 1.817}, "bond_angles_degrees": [97.9, 106.3, 107.7, 111.8, 114.3, 117.6]}, {"atom": "Si98", "bonds_angstrom": {"H212": 1.628, "O208": 1.785, "N209": 1.88, "Si95": 2.244, "Si90": 2.269}}]}, "near_atoms_in_HSE06_angstrom": {"start": {"H212": [-3.3, 1.1, 1.53], "N209": [-2.34, 1.4, 1.68], "H210": [-2.13, 2.18, 1.06], "H211": [-1.76, 0.61, 1.41], "Si98": [0.0, 0.39, -1.84], "Si123": [1.61, -0.57, -0.24], "O208": [-1.26, 1.39, -1.3], "O157": [-1.29, -1.35, 2.45], "O188": [0.87, -0.75, 1.18], "O171": [2.16, -2.03, -0.74], "O108": [-2.01, -1.56, -1.62], "Si127": [0.25, -1.75, 2.29], "O200": [0.33, 3.43, 0.84], "O152": [2.94, 0.38, 0.0], "Si90": [-1.24, -1.17, -3.04], "Si124": [-2.55, -1.26, 3.49], "Si95": [1.41, 1.6, -3.14], "O166": [-2.96, 0.28, 3.71], "O198": [1.34, 2.75, 3.23], "Si99": [-2.48, 2.34, -1.92], "Si117": [0.2, 3.62, 2.49], "Si103": [2.47, 3.02, -1.55], "Si125": [3.55, 1.89, 0.25], "O183": [-1.24, 3.16, 2.97], "Si126": [-2.05, 1.74, 3.55], "Si101": [2.86, -2.96, -1.91], "O168": [-0.7, 1.1, 4.23], "O190": [-3.29, 2.98, -0.65], "Si85": [2.66, 0.03, -4.46], "Si82": [-0.1, -2.74, -4.43], "Si93": [1.25, -4.16, -3.15], "H109": [5.26, -0.07, -0.69], "Si94": [4.05, -1.47, -3.28], "O191": [5.15, 2.22, -0.01], "Si131": [-4.69, 3.46, 0.03], "O204": [-4.28, 3.82, 1.56], "Si77": [1.26, -1.36, -5.81]}, "top, those over 0.1 Å from the start": {"H212": [0.0, 0.0, 0.0], "N209": [0.77, 0.39, 0.6], "H210": [0.89, 1.33, 0.22], "H211": [0.52, 0.48, 1.58], "Si98": [-0.2, 0.38, -2.08], "Si123": [2.19, -0.78, 0.4], "O208": [-1.38, 1.49, -1.49], "O157": [-0.82, -1.27, 2.27], "O188": [1.84, -1.53, 1.78], "O171": [2.28, -1.94, -0.7], "O108": [-2.1, -1.5, -1.7], "Si127": [0.56, -2.04, 2.63], "O200": [0.38, 3.32, 0.72], "O152": [3.43, 0.24, 0.37], "Si90": [-1.4, -1.14, -3.2], "Si124": [-2.31, -0.96, 2.88], "O166": [-2.6, 0.64, 2.73], "O198": [1.21, 2.3, 3.05], "Si99": [-2.58, 2.45, -2.02], "Si117": [0.25, 3.39, 2.34], "Si103": [2.54, 2.9, -1.53], "Si125": [3.74, 1.87, 0.4], "O183": [-1.27, 3.01, 2.72], "Si126": [-1.94, 1.83, 3.61], "O168": [-0.75, 1.1, 4.39], "O190": [-3.3, 3.16, -0.74], "Si85": [2.57, 0.04, -4.52], "Si82": [-0.21, -2.72, -4.48], "Si93": [1.17, -4.08, -3.15], "Si94": [3.98, -1.43, -3.35], "O191": [5.27, 2.33, 0.13], "Si131": [-4.61, 3.6, 0.07], "O204": [-4.14, 3.99, 1.57]}, "end, those over 0.1 Å from the start": {"H212": [1.14, -0.87, -2.32], "N209": [0.46, 0.03, -0.28], "H210": [0.36, 0.94, 0.19], "H211": [-0.32, -0.52, 0.1], "Si98": [0.03, 0.3, -2.09], "Si123": [2.02, -0.77, 0.18], "O208": [-1.25, 1.41, -1.53], "O157": [-0.96, -1.22, 2.21], "O188": [1.64, -1.14, 1.69], "O171": [2.38, -2.16, -0.54], "Si127": [0.48, -1.88, 2.54], "O200": [0.44, 3.32, 0.73], "O152": [3.18, 0.34, 0.1], "Si90": [-1.37, -1.15, -3.13], "Si124": [-2.42, -0.91, 2.87], "O166": [-2.69, 0.7, 2.76], "O198": [1.24, 2.47, 3.14], "Si117": [0.25, 3.46, 2.34], "Si103": [2.58, 3.0, -1.55], "Si125": [3.67, 1.9, 0.32], "O183": [-1.26, 3.01, 2.68], "Si126": [-1.94, 1.86, 3.6], "O168": [-0.75, 1.1, 4.37], "H109": [5.36, -0.09, -0.68], "O191": [5.24, 2.3, 0.11], "Si131": [-4.57, 3.52, 0.08], "O204": [-4.15, 3.96, 1.59]}}, "other_routes_in_r²SCAN": ["Its top lies 0.03 eV over the given one's, and in it Si90–Si98 also breaks, Si126–N209 also breaks, Si90–O107 also forms and Si98–N209 also forms.", "Its top lies 1.72 eV over the given one's, and in it Si99–N209 also breaks and Si98–N209 also forms."], "run_times": ["r²SCAN relaxation in our DFT code (208 atoms): 37 s on 16 vCPUs (AMD EPYC).", "r²SCAN single point with a search for lower states in our DFT code, 5 runs (207 to 211 atoms): 67 to 216 s each on 16 vCPUs (AMD EPYC, Intel Xeon, Intel Xeon 6975P-C).", "sketches of the reaction's routes from a model of springs: 3 s on 2 vCPUs (AMD EPYC).", "searches for saddles and their ends with a learned potential, and not DFT (211 atoms): 141 s on one shared H100.", "r²SCAN single point in our DFT code, 8 runs (211 atoms): 22 to 75 s each on 16 vCPUs (AMD EPYC, Intel Xeon, Intel Xeon 6975P-C).", "r²SCAN relaxation of a reaction's end in our DFT code, 19 runs (207 to 211 atoms): 66 to 249 s each on 16 vCPUs (AMD EPYC, Intel Xeon, Intel Xeon Platinum 8488C).", "search of the reaction's routes with the learned potential PET-MAD (211 atoms): 882 s on 16 vCPUs (AMD EPYC).", "r²SCAN elastic band in our DFT code, 4 runs (211 atoms): 756 to 4,089 s each on 16 vCPUs (AMD EPYC, Intel Xeon, Intel Xeon 6975P-C).", "HSE06 relaxation in our DFT code (208 atoms): 17 s on one H200.", "HSE06 single point with a search for lower states in our DFT code (208 atoms): 27 s on one H200.", "HSE06 relaxation of a reaction's end in our DFT code (211 atoms): 989 s on 16 vCPUs (Intel Xeon).", "HSE06 relaxation of a reaction's end in our DFT code, 2 runs (207 to 211 atoms): 13 to 15 s each on one H100.", "HSE06 elastic band in our DFT code (211 atoms): 120 s on one H100.", "HSE06 single point with a search for lower states in our DFT code, 4 runs (207 to 211 atoms): 26 to 27 s each on one H100.", "HISS single point with a search for lower states in our DFT code, 4 runs (207 to 211 atoms): 40 to 41 s each on one H100.", "HISS single point with a search for lower states in our DFT code (208 atoms): 50 s on one H200.", "RPBE single point with a search for lower states in our DFT code, 5 runs (207 to 211 atoms): 53 to 245 s each on 16 vCPUs (AMD EPYC, Intel Xeon).", "r²SCAN+rVV10 single point with a search for lower states in our DFT code, 5 runs (207 to 211 atoms): 58 to 290 s each on 16 vCPUs (AMD EPYC, Intel Xeon, Intel Xeon 6975P-C).", "r²SCAN displacements of hydrogen in our DFT code, 3 runs (211 atoms): 115 to 135 s each on 16 vCPUs (AMD EPYC, Intel Xeon)."]}